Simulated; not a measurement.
{"formula": "La2Mg4FeRh", "space_group": "Amm2", "property": "relaxed structure and formation energy", "method": {"name": "r²SCAN", "program": "dft", "known_error": "On magnetic metals in our tests, it missed measured formation enthalpies by 0.08 eV per atom and volumes by 2% on average. Its competing phases and elements may have used any of our builds. Put on one zero, their energies agreed within 0.13 meV per atom in nine of ten, but about one magnetic run in fifty ended in another state."}, "notes": ["A learned potential took the relaxation's first steps, and DFT finished it. No distortion of lower symmetry was looked for, except any that an order of spins or orbitals brings, so the crystal may be unstable against one.", "The hull is built from a list of measured and predicted phases of these elements, in the same method. Most of those were relaxed by a learned potential and then loosely by DFT, which in a few left the potential's cell as it was.", "In our tests the cohesive energies of 22 transition metals missed by 0.4 eV per atom on average, and a compound carries its elements' errors in proportion.", "The states at the Fermi level are averaged over about 0.1 eV.", "A label such as La1 counts that element's sites, in the structure's order.", "Our list of phases has no other structure of this formula, so none was compared.", "r²SCAN puts the magnetic metals Cr, Fe and Co too low in energy beside many of their compounds, so one that has been made can seem unstable, most of all where that element is among its competing phases. In our tests, the formation energies of CoSb, Co₂P, Zr₂Co, HfCo₂, FeGe, FeSi and Cr₃Si lay about 0.1 to 0.2 eV per atom above measured ones, but those of Pt's alloys with Cr or Fe (CrPt₃, FePt, FePt₃ and Fe₃Pt) lay about as far below.", "r²SCAN can give a metal moments that are too large, or that the real one lacks, and can choose the wrong order."], "structure": {"cell": {"a": 8.333, "b": 4.391, "c": 10.234}, "sites": [["La", "2a", 0, 0, 0], ["La", "2b", 0.5, 0, 0.1078], ["Mg", "4c", 0.1988, 0, 0.7133], ["Mg", "4c", 0.3082, 0, 0.3968], ["Fe", "2a", 0, 0, 0.2739], ["Rh", "2b", 0.5, 0, 0.848]], "relaxed_in": "r²SCAN", "before_relaxation": {"source": "a calculated one from the Open Quantum Materials Database", "space_group": "Amm2", "cell": {"a": 8.509, "b": 4.209, "c": 10.124}, "sites": [["La", "2a", 0, 0, 0], ["La", "2b", 0.5, 0, 0.1214], ["Mg", "4c", 0.1917, 0, 0.7158], ["Mg", "4c", 0.303, 0, 0.404], ["Fe", "2a", 0, 0, 0.2861], ["Rh", "2b", 0.5, 0, 0.8359]]}}, "values": {"formation_energy_eV_per_atom": -0.187, "energy_above_hull_meV_per_atom": 122, "cohesive_energy_eV_per_atom": 3.29, "band_gap_eV": 0.0, "states_at_fermi_level_per_eV_per_atom": 0.58, "unenhanced_sommerfeld_coefficient_mJ_per_K2_per_mol_of_atoms": 1.36, "density_g_per_cm3": 4.73, "volume_Å3_per_atom": 23.4, "magnetic_order": "antiferromagnetic", "kind_of_order_is_decided_in_this_method": true, "net_moment_μB_per_formula_unit": 0.0, "dimensions_of_bonding": 3, "is_polar": true, "nearest_neighbours_Å": {"La–Rh": 2.66, "Mg–Rh": 2.76, "La–Fe": 2.8, "Mg–Fe": 2.82}, "neighbours": {"La1": "3 Fe (1 at 2.80 and 2 at 3.19 Å) and 10 Mg (2 at 3.37, 4 at 3.51 and 4 at 3.54 Å)", "La2": "3 Rh (1 at 2.66 and 2 at 3.30 Å) and 10 Mg (2 at 3.36, 4 at 3.47 and 4 at 3.51 Å)", "Mg1": "2 Fe at 2.82 Å, 1 Rh at 2.86 Å, 4 Mg (2 at 3.03, 1 at 3.31 and 1 at 3.36 Å) and 5 La (1 at 3.37 and 4 at 3.51 Å)", "Mg2": "2 Rh at 2.76 Å, 1 Fe at 2.86 Å, 4 Mg (2 at 3.03, 1 at 3.20 and 1 at 3.36 Å) and 5 La (1 at 3.36, 2 at 3.47 and 2 at 3.54 Å)", "Fe": "3 La (1 at 2.80 and 2 at 3.19 Å) and 6 Mg (4 at 2.82 and 2 at 2.86 Å)", "Rh": "3 La (1 at 2.66 and 2 at 3.30 Å) and 6 Mg (4 at 2.76 and 2 at 2.86 Å)"}, "lowest_mixture_of_other_formulas": [{"formula": "LaMg3", "space_group": "Fm-3m", "share_of_atoms": 0.5, "formation_energy_eV_per_atom": -0.152, "structure_is_from": "the Materials Project"}, {"formula": "LaMgRh", "space_group": "Pnma", "share_of_atoms": 0.375, "formation_energy_eV_per_atom": -0.62, "structure_is_from": "the Materials Project"}, {"formula": "Fe", "share_of_atoms": 0.125}], "energy_above_that_mixture_meV_per_atom": 122}, "notes_on_the_results": {"notes": ["The formation energy is relative to double hcp La, hcp Mg, ferromagnetic bcc Fe and fcc Rh."]}, "run_times": {"relaxation_and_ground_state": ["The learned potential PET-OMat, first guess at the structure, which DFT may not use (8 atoms): 14 s on 4 vCPUs (AMD EPYC).", "r²SCAN single point, 4 runs (8 atoms): from 24 s (240 k-points, light settings) to 63 s (240 k-points, spin-polarised, light settings) on 4 vCPUs (Intel Xeon), summing to 3.5 min.", "r²SCAN single point, 8 runs (spin-polarised): from 19 s (16 atoms, 120 k-points, light settings) to 2.0 min (16 atoms, 288 k-points) on 16 vCPUs, summing to 5.7 min.", "r²SCAN relaxation (8 atoms, 240 k-points, spin-polarised, 9 steps): 92 s on 16 vCPUs (Intel Xeon).", "r²SCAN single point with band energies (16 atoms, 288 k-points, bands at 130 k-points, spin-polarised): 3.3 min on 16 vCPUs (Intel Xeon).", "Together these used 3.0 vCPU-hours."]}}